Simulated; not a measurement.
{"material": "amorphous Hf₆₅Nb₃₅ oxide", "nominal_atomic_percent": {"Hf": 20.47, "Nb": 11.02, "O": 68.5}, "how_its_cells_were_made": "The learned potential PET-MAD-S 1.6 cooled 6 melts of about 100 atoms (starting temperature 4000 to 4500 K) at 89 to 98 K/ps, with its pressure corrected to DFT's, to 45% of their starting temperature, and then to 300 K in a few ps. VASP, in r²SCAN+rVV10 without spin, then relaxed each glass's atoms and volume at 0 K. Springs kept the hot anions from pairing. So fast a quench leaves more disorder than a real glass has, and the composition may really crystallise or unmix.", "cell": "Number 1 of 6. One cell's values scatter about the glass's.", "atoms_in_the_cell": {"Hf": 20, "Nb": 12, "O": 70}, "structure": {"method": "A learned potential's quench, last relaxed in r²SCAN+rVV10 by our DFT code.", "cubic_cell_side_angstrom": 10.839, "positions_angstrom": {"Hf": [[6.67, 3.92, 9.34], [5.06, 6.67, 8.15], [3.62, 4.63, 10.53], [4.73, 3.77, 6.55], [9.01, 6.15, 3.83], [9.55, 8.34, 0.7], [1.23, 1.48, 3.94], [1.24, 4.95, 1.96], [0.16, 0.87, 0.87], [2.94, 7.67, 2.58], [2.4, 5.95, 5.18], [2.27, 7.57, 10.04], [7.05, 10.7, 9.86], [7.09, 3.57, 4.0], [5.24, 6.85, 4.59], [8.45, 0.6, 2.83], [3.23, 10.69, 0.97], [3.65, 3.47, 3.38], [7.55, 8.85, 5.34], [10.78, 5.68, 9.24]], "Nb": [[10.56, 8.04, 6.99], [5.58, 7.98, 0.54], [4.87, 10.74, 4.1], [4.47, 9.67, 7.51], [9.96, 0.71, 8.12], [10.84, 8.94, 4.03], [6.17, 2.1, 1.15], [7.35, 1.55, 6.39], [10.31, 3.88, 6.29], [8.03, 7.57, 8.8], [2.52, 1.53, 8.63], [9.16, 4.08, 1.28]], "O": [[9.51, 6.52, 7.69], [7.0, 5.9, 8.52], [2.46, 6.36, 0.99], [1.41, 6.33, 3.41], [3.06, 3.96, 1.45], [8.82, 4.51, 5.2], [6.74, 10.71, 5.84], [9.22, 6.83, 10.09], [4.05, 10.36, 5.86], [9.2, 2.14, 6.92], [1.83, 0.5, 10.47], [6.75, 1.95, 10.05], [4.51, 1.37, 0.97], [9.74, 10.22, 1.48], [5.45, 9.84, 0.19], [7.97, 2.64, 2.13], [4.11, 5.95, 6.45], [10.37, 2.75, 0.78], [1.77, 0.63, 2.1], [5.53, 3.85, 0.16], [0.8, 1.67, 7.96], [7.44, 0.49, 0.98], [8.01, 0.44, 8.05], [2.03, 5.58, 9.49], [2.9, 2.9, 9.82], [8.25, 4.37, 10.52], [8.39, 8.61, 7.23], [3.42, 1.47, 3.98], [10.59, 9.88, 7.49], [3.12, 3.94, 5.32], [5.79, 2.38, 5.35], [2.99, 10.52, 8.36], [3.82, 5.57, 3.58], [1.27, 8.86, 2.74], [1.58, 3.35, 3.21], [3.59, 8.08, 8.4], [8.5, 9.24, 9.89], [3.38, 7.73, 4.59], [3.8, 9.9, 2.82], [6.24, 0.75, 3.09], [6.64, 3.01, 7.54], [1.02, 8.07, 5.58], [5.67, 8.01, 6.58], [10.2, 4.78, 2.8], [5.79, 9.04, 4.23], [7.27, 7.06, 4.39], [3.65, 2.22, 7.35], [0.62, 5.35, 6.0], [9.72, 7.62, 2.6], [7.34, 7.77, 0.86], [5.59, 10.79, 8.4], [10.3, 1.39, 2.88], [4.61, 6.56, 10.29], [5.56, 3.26, 2.68], [9.54, 7.72, 5.2], [6.23, 8.24, 9.16], [8.8, 9.85, 4.06], [10.42, 4.07, 8.2], [0.47, 2.61, 5.47], [0.88, 7.44, 8.35], [3.25, 8.7, 0.6], [5.0, 7.45, 2.27], [9.89, 0.75, 9.92], [5.94, 4.87, 5.07], [8.14, 1.88, 4.63], [7.78, 5.07, 2.64], [0.54, 8.19, 10.81], [0.5, 10.56, 4.72], [10.75, 5.19, 0.41], [4.78, 4.59, 8.55]]}}, "density": {"method": "The volume that VASP's r²SCAN+rVV10 gave after the learned potential's quench.", "known_error": "It was 4% from the measured density (root mean square) in 45 oxide glasses and dense films.", "g_per_cm3": 7.57}, "thermal_conductivity": {"method": "Calculated by the harmonic theory of Allen and Feldman, in r²SCAN+rVV10 without spin, by our plane-wave PAW DFT code. That relaxed the cell's atoms again at its volume, to 0.003 eV/Å, and found its force constants by perturbation theory, at 500 eV and Γ. They were interpolated to 4×4×4 wavevectors, with the long-ranged forces of the Born charges. A mode's diffusivity sums its couplings to the others by the heat flux, and we gave that sum's delta function a Gaussian's standard deviation of 1.1 meV, which is four spacings of the lower half of the modes. The modes have Bose–Einstein statistics, and the structure is frozen at every temperature. Anharmonicity, the long free paths of sound waves, any electrons' heat and a film's interfaces are left out.", "known_error": "It usually reads low, and it failed its check on films. For about 55 bulk oxide glasses at room temperature, it gave a median 0.8 of the measured value, and 0.65 to 1.1 for eight in ten. About a quarter of those were measured as diffusivities, which we multiplied by our own heat capacities. For 19 oxide and nitride films the median was 0.8 too, but that range was 0.5 to 1.6, and it predicted the changes between one laboratory's films no better than assuming none. In–Zn and In–Ga–Zn oxides read 0.45 to 0.75, and no oxide of Hf or Zr could be checked. Other temperatures are nearly unchecked, and the cold values can be much lower still, as Si₃N₄'s was at 100 K.", "at_300_k_w_per_m_k": 0.855, "along_x_y_and_z_at_300_k_w_per_m_k": [0.821, 0.871, 0.874], "by_temperature_w_per_m_k": {"100 K": 0.412, "150 K": 0.573, "200 K": 0.696, "250 K": 0.788, "300 K": 0.855, "400 K": 0.942, "500 K": 0.991, "600 K": 1.02}}, "dielectric_response": {"method": "Perturbation theory in r²SCAN+rVV10 by our DFT code, on a shifted 2×2×2 mesh, with the ions' part from the harmonic modes at Γ. One soft mode can dominate that part in a cell.", "known_error": "These weren't themselves checked against measurements. In 356 oxide cells both constants were a median 2% above those of a method in VASP, whose static constant erred by about 25% against measured oxides. That one was 1.6 to 1.8 times too high for five of nine films with much La or Zr, and only 0.4 to 0.6 of the four highest measured constants, those of Nb₂O₅, SrTa₂O₆, LaLuO₃ and a bismuth borate.", "electronic_dielectric_constant": 4.71, "static_dielectric_constant": 22.8, "mean_born_charges_e": {"Hf": 5.31, "Nb": 5.9, "O": -2.53}}, "run_times": ["r²SCAN+rVV10 relaxation, perturbation theory with a field and Allen–Feldman sums in our DFT code (102 atoms): 928 s on 16 vCPUs (AMD EPYC)."]}